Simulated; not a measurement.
{"formula": "TiN", "space_group": "Fm-3m", "property": "sound speeds, the Debye temperature, and rough estimates of the thermal conductivity", "method": {"name": "Christoffel's equation for sound, starting from the crystal as relaxed in r²SCAN+D3", "program": "dft", "run_in": "r²SCAN+D3", "by_quantity": ["Debye temperature, longitudinal speed of sound, transverse speed of sound: r²SCAN+D3, from the elastic constants"], "in_general": "The elastic constants, from strained cells in the ground state's own method, give the speeds and the Debye temperature. Cahill's model gives the conductivity of a glass, and Slack's formula a rough one for the crystal, with no scattering calculated and the anharmonicity guessed from Poisson's ratio. In our test on 51 measured crystals, with r²SCAN's elastic constants, Slack's was typically off by a factor of 2.6, either way. The ground state's own program gives the stresses. Our own scripts fit the elastic constants to them, and apply the published formulas."}, "structure": {"cell": {"a": 4.214}, "sites": [["Ti", "4a", 0, 0, 0], ["N", "4b", 0.5, 0.5, 0.5]], "relaxed_in": "r²SCAN+D3", "starting_structure": "a measured one from the Crystallography Open Database"}, "values": {"longitudinal_sound_speed_of_a_polycrystal_in_km/s": 10.33, "shear_sound_speed_of_a_polycrystal_in_km/s": 6.17, "Debye_mean_of_the_sound_speeds_in_km/s": 6.81, "highest_sound_speed_in_any_direction_in_km/s": 10.89, "lowest_sound_speed_in_any_direction_in_km/s": 5.75, "acoustic_impedance_of_a_polycrystal_in_MRayl": 56.7, "Debye_temperature_from_the_elastic_constants_in_K": 963, "least_lattice_thermal_conductivity_at_300_K_by_Cahill's_model_in_W/(m_K)": 1.73, "lattice_thermal_conductivity_at_300_K_by_Slack's_formula_in_W/(m_K)": null}, "notes_on_the_results": {"notes": ["Sound, from the elastic constants by the DFT code's r²SCAN+D3: in a polycrystal 10.33 km/s lengthwise and 6.17 in shear, from a bulk modulus of 306 GPa, a shear modulus of 209 GPa and a density of 5.49 g/cm³. Its acoustic impedance is 56.7 MRayl.", "The three waves' speeds in km/s are 10.89, 5.75 and 5.75 along a. Over all directions they range from 5.75 to 10.89.", "Debye temperature: 963 K, from a mean speed of 6.81 km/s, which is over the single crystal's directions and weights the slowest waves most.", "Cahill's model gives 1.73 W/(m K) at 300 K for the conductivity that its lattice would have as a glass, which is roughly the least that it could have.", "In r²SCAN+D3 it is a metal, whose electrons carry and scatter heat, so Slack's estimate is left out."]}, "run_times": {"this_calculation": ["r²SCAN+D3 relaxation in a fixed cell for the elastic constants, 2 runs (2 atoms, 27×27×27 k-mesh, 1 step): 14 to 23 s each on 16 vCPUs (Intel Xeon)."]}}